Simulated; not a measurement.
{"formula": "C14H21NO2S", "space_group": "P1", "property": "spin–orbit splittings at the band edges", "method": {"name": "r²SCAN with spin–orbit coupling", "program": "dft", "known_error": "In our tests on 11 semiconductors with no atom heavier than tellurium, r²SCAN's split-off energies were typically 5% under the measured ones (in Carrier and Wei, arXiv:cond-mat/0403409), while its gaps are usually too narrow, and its spin splittings have had only one test against measurement (Sakano et al., arXiv:1205.3005)."}, "notes": ["The bands, and so the gap, were made self-consistent with spin–orbit coupling, with no atom moved.", "Coordinates of k are in the reciprocal axes of the conventional cell.", "The remaining notes are on the crystal's structure and ground state.", "In a crystal of molecules, the gap in r²SCAN+rVV10 was typically 35 to 45% narrower than by G₀W₀ in our tests."], "caution": "The crystal's structure or ground state is in some doubt; see the notes after the results.", "structure": {"cell": {"a": 6.982, "b": 10.086, "c": 10.76, "alpha": 110.33, "beta": 102.71, "gamma": 96.06}, "sites": [["C", "1a", 0, 0, 0], ["C", "1a", 0.0022, 0.0066, 0.1448], ["C", "1a", 0.0579, 0.3723, 0.8386], ["C", "1a", 0.143, 0.473, 0.992], ["C", "1a", 0.1127, 0.8948, 0.1785], ["C", "1a", 0.123, 0.1612, 0.2337], ["C", "1a", 0.2025, 0.698, 0.7728], ["C", "1a", 0.208, 0.0804, 0.0128], ["C", "1a", 0.2274, 0.8841, 0.6663], ["C", "1a", 0.278, 0.5539, 0.399], ["C", "1a", 0.2887, 0.185, 0.1651], ["C", "1a", 0.3187, 0.7945, 0.7245], ["C", "1a", 0.3351, 0.9741, 0.6224], ["C", "1a", 0.3676, 0.465, 0.4578], ["C", "1a", 0.3928, 0.6419, 0.357], ["C", "1a", 0.5223, 0.797, 0.7379], ["C", "1a", 0.5383, 0.9734, 0.6357], ["C", "1a", 0.5712, 0.4639, 0.4755], ["C", "1a", 0.5967, 0.6423, 0.3729], ["C", "1a", 0.6122, 0.3222, 0.9785], ["C", "1a", 0.632, 0.8853, 0.6934], ["C", "1a", 0.6838, 0.5531, 0.4336], ["C", "1a", 0.7147, 0.5252, 0.9076], ["C", "1a", 0.7183, 0.7347, 0.324], ["C", "1a", 0.7794, 0.3992, 0.9433], ["C", "1a", 0.7934, -0.0116, 0.165], ["C", "1a", 0.85, 0.2948, 0.8272], ["C", "1a", 0.9755, 0.4529, 0.0599], ["H", "1a", 0.0408, 0.432, 0.771], ["H", "1a", 0.0325, 0.7862, 0.1078], ["H", "1a", 0.0201, 0.2352, 0.2285], ["H", "1a", 0.045, 0.6647, 0.7136], ["H", "1a", 0.0692, 0.8843, 0.6543], ["H", "1a", 0.1508, 0.2954, 0.8015], ["H", "1a", 0.1205, 0.9028, 0.2835], ["H", "1a", 0.1198, 0.5534, 0.3864], ["H", "1a", 0.181, 0.5851, 1.0027], ["H", "1a", 0.2643, 0.6013, 0.7637], ["H", "1a", 0.1986, 0.1365, 0.9418], ["H", "1a", 0.2801, 0.4477, 0.0417], ["H", "1a", 0.266, 0.9078, 0.1693], ["H", "1a", 0.209, 0.7535, 0.8815], ["H", "1a", 0.2606, 0.0432, 0.5784], ["H", "1a", 0.3084, 1.0055, 0.986], ["H", "1a", 0.3219, 0.1422, 0.4012], ["H", "1a", 0.3239, 0.7124, 0.3121], ["H", "1a", 0.3249, 0.2974, 0.1769], ["H", "1a", 0.4262, 0.1605, 0.2163], ["H", "1a", 0.4742, 0.2835, 0.894], ["H", "1a", 0.5785, 0.4899, 0.8223], ["H", "1a", 0.5951, 0.7268, 0.7813], ["H", "1a", 0.5794, 0.3947, 0.0703], ["H", "1a", 0.5805, 0.2887, 0.6819], ["H", "1a", 0.6419, 0.3935, 0.5196], ["H", "1a", 0.6547, 0.2292, 0.9997], ["H", "1a", 0.6493, 0.8247, 0.3167], ["H", "1a", 0.683, 0.6038, 0.9965], ["H", "1a", 0.7079, 0.8788, 0.103], ["H", "1a", 0.731, 0.6716, 0.2214], ["H", "1a", 0.7891, 0.8852, 0.7014], ["H", "1a", 0.7101, 0.0632, 0.1341], ["H", "1a", 0.8318, 0.5808, 0.88], ["H", "1a", 0.842, 0.5517, 0.4478], ["H", "1a", 0.8015, 0.0108, 0.2731], ["H", "1a", 0.87, 0.7786, 0.3925], ["H", "1a", 0.8645, 0.1983, 0.851], ["H", "1a", 0.8838, 0.0553, 0.9673], ["H", "1a", 0.9715, 0.5509, 0.1442], ["H", "1a", 0.9969, 0.3702, 0.1031], ["H", "1a", 0.9612, 0.8891, 0.9242], ["O", "1a", 0.023, 0.3783, 0.4861], ["O", "1a", 0.3273, 0.3332, 0.6239], ["O", "1a", 0.5575, 0.0806, 0.4506], ["O", "1a", 0.8739, 0.0493, 0.5888], ["N", "1a", 0.1962, 0.183, 0.379], ["N", "1a", 0.7107, 0.2507, 0.6897], ["S", "1a", 0.2174, 0.3412, 0.4966], ["S", "1a", 0.6798, 0.0867, 0.5807]], "relaxed_in": "r²SCAN+rVV10", "starting_structure": "a measured one from the Crystallography Open Database"}, "values": {"r²SCAN_gap_without_the_coupling_eV": 4.16, "r²SCAN_gap_with_the_coupling_eV": 4.16, "valence_top_at": "near k = (0.25, −0.17, 0.29)", "conduction_bottom_at": "zone-boundary point k = (0, 0, 0.5)", "valence_spin_splitting_meV": 0, "conduction_spin_splitting_meV": 0, "conduction_spin_splitting_coefficient_α_eV_Å": "under 0.05"}, "ground_state": {"method": "r²SCAN+rVV10", "program": "dft", "energy_above_hull_meV_per_atom": 135, "magnetic_order": "none"}, "notes_on_the_results": {"notes": ["Without the coupling, neither edge is a threefold level that lies clear of the other bands, so no split-off energy is given.", "Spins at the valence edge: the band's two branches lie within 1 meV of each other. The edge is a valley away from the k-points at which time reversal makes them meet, so it has no linear coefficient.", "Spins at the conduction edge: the band's two branches lie within 1 meV of each other. Near the zone-boundary point k = (0, 0, 0.5) they have no splitting that is linear in k, or one with a coefficient under 0.05 eV Å.", "The remaining notes are on the crystal's structure and ground state.", "The crystal's relaxation moved far from the starting structure.", "Its volume ends 9% smaller than in the measured structure from which it began. The calculation leaves out thermal and zero-point expansion."]}, "run_times": {"this_property": ["r²SCAN single point, 2 runs (78 atoms): 19 s (16 k-points) and 37 s (80 k-points) on 16 vCPUs.", "r²SCAN single point with band energies, 2 runs (78 atoms, 16 k-points): 42 s (bands at 22 k-points) and 67 s (bands at 77 k-points) on 16 vCPUs.", "r²SCAN+SOC single point with band energies (78 atoms, 16 k-points, with a search for the band edges over many further k-points): 6.7 min on 16 vCPUs (Intel Xeon).", "Together these used 2.5 vCPU-hours."]}}